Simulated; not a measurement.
{"formula": "SrBiMn2O6", "space_group": "I4mm", "property": "Bader charges", "method": {"name": "r²SCAN+U (U = 1.7 eV on Mn), with Bader's analysis of the density", "program": "our DFT code", "known_error": "In our tests on over 100 crystals, our DFT code's and VASP's mean charges of an element differed by 0.01 e in the median, and by about 0.3 e at most, in perchlorates, where our DFT code's match a calculation with all the electrons."}, "notes": ["A Bader charge is not an oxidation state: in a salt it's usually smaller, and in an alloy it also counts how the atoms share the space.", "Our own script averages the atoms' charges, and gives any maximum of the density on a bond between two like atoms of a non-metal or metalloid to those atoms.", "Electrons between the atoms, as in an electride, count as an atom's unless the density has a maximum there.", "The values leave out spin–orbit coupling.", "The remaining notes are on the crystal's structure and ground state.", "r²SCAN+U can choose the wrong magnetic order, or give one to a crystal that really has none."], "caution": "The crystal's structure or ground state is in some doubt; see the notes after the results.", "values": {"mean_charges_e": {"Sr": 1.64, "Bi": 1.93, "Mn": 1.91, "O": -1.23}, "mean_basin_volumes_Å3": {"Sr": 15.3, "Bi": 17.5, "Mn": 7.0, "O": 11.7}}, "structure": {"cell": {"a": 5.478, "c": 7.802}, "sites": [["Sr", "2a", 0, 0, 0], ["Bi", "2a", 0, 0, 0.4554], ["Mn", "4b", 0, 0.5, 0.2566], ["O", "4b", 0, 0.5, 0.0129], ["O", "8c", 0.238, 0.238, 0.2738]], "relaxed_in": "r²SCAN+U (U = 1.7 eV on Mn)", "starting_structure": "a calculated one from the Materials Project"}, "ground_state": {"method": "r²SCAN+U", "program": "our DFT code", "energy_above_hull_meV_per_atom": 18, "magnetic_order": "ferromagnetic"}, "notes_on_the_results": {"notes": ["The remaining notes are on the crystal's structure and ground state.", "Another structure of this formula, one from the Materials Project in space group Cm, lies 7 meV per atom below the crystal.", "The crystal comes out as a metal with its U, which suits insulators: a U favours moments, and an order of charges or orbitals that would open a gap can be missed."]}, "run_times": {"this_property": ["Our DFT code, r²SCAN+U single point with Bader charges (10 atoms, 9×9×9 k-mesh, spin-polarised): 81 s on 4 vCPUs (AMD EPYC)."]}}